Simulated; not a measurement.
{"material": "amorphous SiO₂/largely crystalline HfO₂ with an oxide layer of 50% V and 50% Y", "family": "dipole layers between amorphous silica and largely crystalline hafnia", "design": {"dopant": "V", "codopant": "Y", "share": 50}, "added_cations_1e14_per_cm2": {"V": 3.63, "Y": 3.63}, "method": "Learned potentials made this structure. NEP89 quenched the two films, and PET-MAD relaxed them, and then, with every mass set to 25 u, melted the middle of the stack at 5000 K, held it at 3200 K for 4.5 ps, cooled it to 1400 K in 9 ps and then to 100 K, and relaxed it. r²SCAN at 500 eV (PAW, Γ point, dipole correction) then relaxed it for up to 12 steps, towards 0.12 eV/Å. Atoms tagged 0 stayed where the potentials put them, and those tagged 2 moved as one body. The undoped stacks' and crystalline oxides' values were calculated beforehand in the DFT code, with the same PAW files. A threshold shift is the vacuum step of a blank, which is the same stack with a layer of HfO₂, less this stack's.", "check_against_measurements": "This method missed its check: for six elements, differences between mean shifts were 0.32 V off, where 0.25 was allowed and predicting no change gives 0.44. That supports a large change's direction, and not its size. The other quantities are unchecked. No measured shift was compared for V. Measured with Y alone, in other stacks: −0.14 V for 0.1 nm of its oxide, and −0.22 V for 0.7 nm (Zheng et al., IEEE Transactions on Electron Devices, 2022).", "limits": "There is no silicon channel, gate metal or fixed charge, and the layer was put at the interface by hand. The potentials have no explicit long-range electrostatics. PET-MAD's energies favour large dipoles more than r²SCAN's do, so it probably exaggerates differences between layers. The slab's free faces can set its gap. The melt's height is fixed by an assumed volume for each oxide, which the added thickness mostly repeats.", "note": "This is one small glass. Its step scatters from glass to glass by 0.6 to 1.2 V, depending on the layer, so only the mean of many is a prediction. A state's shares are as the DFT code divides it among the atoms, and another division would give other shares.", "zero_of_the_shifts": "The blank only adds HfO₂ to HfO₂, which should shift nothing, yet its vacuum step lies 0.26 ± 0.05 V from that of the stack with no layer, for an unknown cause. So the zero of these shifts is unsure by about that much, and those from the blank were mostly more negative than the measured ones. This layer's mean shift is negative from the blank and positive from the stack with no layer, so the calculation doesn't show which way it moves a threshold.", "threshold_shift_of_all_cells_V": {"mean": -0.261, "standard_error": 0.068, "cells": 127, "mean_from_the_stack_with_no_layer": 0.007}, "r2SCAN": {"vacuum_step_hafnia_less_silica_eV": -1.951, "slab_gap_eV": 2.231, "highest_filled_state_shares": {"O": 0.96, "Si": 0.03, "Hf": 0.0, "Y": 0.01, "V": 0.0}, "lowest_empty_state_shares": {"O": 0.25, "Si": 0.0, "Hf": 0.02, "Y": 0.01, "V": 0.72}, "threshold_shift_V": 0.325, "largest_force_left_eV_per_angstrom": 0.097, "dopants": {"V": {"effective_coordination_number": 3.7, "oxygen_bond_angstrom": 1.709, "share_of_its_oxygens_on_Si": 0.19, "share_of_its_oxygens_on_Hf": 0.31}, "Y": {"effective_coordination_number": 6.18, "oxygen_bond_angstrom": 2.278, "share_of_its_oxygens_on_Si": 0.29, "share_of_its_oxygens_on_Hf": 0.52}}, "Si_O_Si_bridges": 43, "oxygens_on_one_Si": 10, "O_O_bonds": 0}, "structure_from_the_learned_potentials": {"cell_angstrom": [10.5, 10.5, 30.0], "elements": "O Si O O O O O O O O O O O Si Si Si O O Si Si O O O O Si Si O Si Si O Si O Si O O O O Si O Si Si O O O Si O O O O O Si O O O O O O O Si O Si O Si O O Si Si Si Si O O O O Hf O O O Hf O O O Hf O O Hf O O Hf Hf O O Hf O O O O Hf O O O O Hf Hf O Hf O Hf Hf O Hf O O O Hf O O Hf O O Hf O O O Hf Hf O Hf O O O O Hf Hf O O Hf O O O O O Hf O O O Y O O V O V Y Y O O O V Y O O O O O O O O V O", "tags": "100110001110111100110010000011100110110001111101011010011110000111001100121121222111221122211111122121222221211212221121221121112212211221112221111111111111111111111111", "positions_angstrom": [[6.909, 8.665, 13.875], [8.002, 7.991, 6.268], [7.133, 3.147, 7.639], [7.89, 6.603, 9.725], [10.344, 9.935, 12.411], [8.863, 3.274, 5.732], [6.727, 7.056, 5.882], [1.797, 2.548, 8.718], [9.801, 0.115, 15.145], [3.501, 6.193, 11.241], [1.06, 5.241, 10.656], [3.029, 1.208, 6.804], [7.558, 3.949, 16.933], [6.826, 0.649, 10.95], [0.44, 4.129, 11.704], [2.714, 0.059, 14.006], [7.755, 9.486, 5.607], [6.931, 1.698, 5.383], [4.507, 4.855, 11.409], [4.309, 10.446, 12.27], [6.109, 5.636, 8.015], [7.339, 0.576, 7.743], [0.057, 2.89, 10.729], [2.779, 5.827, 8.62], [5.842, 5.8, 6.428], [6.678, 1.872, 8.51], [9.803, 2.257, 8.187], [6.895, 0.259, 6.184], [4.956, 9.155, 9.673], [1.51, 9.515, 14.177], [10.393, 9.584, 13.986], [10.271, 7.116, 8.4], [10.006, 3.238, 6.869], [2.04, 4.517, 15.764], [4.604, 4.188, 12.84], [5.298, 10.439, 6.186], [5.909, 5.25, 10.668], [8.691, 4.851, 13.692], [10.113, 4.796, 7.315], [2.876, 5.554, 7.02], [8.895, 7.682, 9.058], [6.951, 2.015, 10.077], [9.517, 4.599, 12.342], [8.315, 0.372, 11.426], [10.259, 0.172, 16.723], [0.844, 6.686, 17.051], [8.03, 8.326, 7.853], [3.527, 3.982, 10.377], [1.516, 6.285, 6.435], [6.34, 9.956, 9.968], [9.683, 10.142, 10.947], [4.183, 9.732, 8.352], [9.518, 5.21, 15.002], [0.881, 2.665, 6.22], [4.234, 6.1, 6.297], [9.33, 8.759, 10.192], [2.989, 0.936, 12.583], [4.058, 9.476, 11.003], [2.598, 5.337, 10.152], [3.01, 3.944, 6.827], [10.464, 6.344, 6.976], [6.355, 4.455, 5.612], [4.367, 0.51, 7.39], [9.603, 8.189, 14.272], [0.144, 0.5, 9.939], [6.311, 6.281, 9.492], [2.219, 2.569, 7.138], [7.271, 3.165, 6.027], [0.366, 2.04, 9.414], [5.37, 7.616, 9.508], [9.401, 7.14, 5.97], [5.075, 1.674, 8.292], [5.398, 7.308, 18.84], [9.213, 10.099, 24.19], [4.021, 7.266, 21.01], [0.421, 7.188, 20.993], [5.712, 8.635, 22.796], [9.174, 6.069, 20.395], [2.213, 0.858, 22.61], [2.214, 3.383, 22.798], [7.463, 0.892, 24.565], [0.673, 8.648, 18.602], [7.679, 6.138, 13.398], [1.071, 9.663, 16.864], [7.462, 7.517, 23.086], [3.961, 6.143, 24.557], [7.498, 7.117, 16.087], [3.968, 3.262, 19.157], [2.213, 10.1, 24.191], [3.964, 8.951, 24.617], [9.211, 0.852, 22.606], [5.819, 0.662, 20.498], [7.408, 2.011, 20.939], [9.544, 7.487, 18.828], [0.437, 9.99, 20.197], [7.464, 7.263, 20.917], [7.542, 3.447, 19.134], [3.963, 0.893, 24.561], [2.213, 8.633, 22.799], [3.973, 9.988, 20.94], [5.714, 6.109, 22.604], [2.137, 5.948, 20.529], [3.963, 2.268, 23.09], [9.213, 3.378, 22.801], [5.713, 4.852, 24.186], [7.46, 3.702, 24.616], [3.961, 7.519, 23.088], [0.42, 3.215, 19.319], [7.462, 8.951, 24.613], [3.965, 8.598, 19.472], [4.087, 2.013, 20.799], [0.464, 3.7, 24.616], [7.718, 3.549, 14.104], [5.714, 10.101, 24.19], [9.214, 8.63, 22.798], [0.46, 6.141, 24.566], [9.2, 0.653, 20.493], [2.139, 2.036, 19.117], [9.216, 6.102, 22.605], [2.228, 0.592, 20.547], [2.207, 6.107, 22.607], [3.963, 3.702, 24.616], [0.522, 4.671, 20.68], [2.495, 1.02, 17.177], [0.462, 7.513, 23.091], [5.627, 4.427, 18.829], [5.83, 5.941, 20.404], [2.266, 7.465, 19.121], [0.463, 8.949, 24.617], [7.462, 6.144, 24.557], [5.488, 9.913, 18.889], [2.212, 4.851, 24.189], [7.462, 2.265, 23.091], [3.863, 4.816, 20.527], [2.105, 4.599, 18.586], [0.463, 2.265, 23.09], [5.713, 3.385, 22.795], [0.465, 1.954, 20.981], [3.744, 2.543, 17.294], [7.602, 9.997, 20.347], [5.715, 0.859, 22.609], [9.213, 4.85, 24.19], [0.461, 0.89, 24.561], [7.521, 4.663, 20.711], [9.16, 2.106, 19.113], [5.84, 5.881, 17.07], [3.672, 6.351, 16.857], [7.506, 6.127, 18.581], [6.746, 3.292, 15.542], [6.842, 9.81, 16.818], [5.744, 0.437, 17.216], [9.229, 5.872, 16.985], [3.074, 3.362, 14.079], [2.614, 10.048, 18.771], [5.703, 0.765, 12.12], [4.115, 9.728, 13.746], [2.184, 5.595, 17.004], [7.489, 8.498, 18.67], [9.447, 4.548, 18.766], [0.469, 1.599, 17.119], [5.379, 4.248, 15.494], [1.459, 3.742, 12.867], [6.296, 1.698, 15.935], [9.352, 10.0, 17.915], [2.592, 1.251, 15.095], [4.265, 10.397, 16.666], [7.919, 7.574, 14.389], [6.006, 1.852, 18.745]]}, "structure_after_r2SCAN": {"cell_angstrom": [10.5, 10.5, 30.0], "elements": "O Si O O O O O O O O O O O Si Si Si O O Si Si O O O O Si Si O Si Si O Si O Si O O O O Si O Si Si O O O Si O O O O O Si O O O O O O O Si O Si O Si O O Si Si Si Si O O O O Hf O O O Hf O O O Hf O O Hf O O Hf Hf O O Hf O O O O Hf O O O O Hf Hf O Hf O Hf Hf O Hf O O O Hf O O Hf O O Hf O O O Hf Hf O Hf O O O O Hf Hf O O Hf O O O O O Hf O O O Y O O V O V Y Y O O O V Y O O O O O O O O V O", "tags": "100110001110111100110010000011100110110001111101011010011110000111001100121121222111221122211111122121222221211212221121221121112212211221112221111111111111111111111111", "positions_angstrom": [[7.162, 8.714, 13.909], [8.002, 7.991, 6.268], [7.133, 3.147, 7.639], [7.913, 6.598, 9.728], [10.451, 9.982, 12.422], [8.863, 3.274, 5.732], [6.727, 7.056, 5.882], [1.797, 2.548, 8.718], [10.142, 0.052, 15.229], [3.549, 6.12, 11.246], [1.142, 5.147, 10.553], [3.029, 1.208, 6.804], [8.044, 3.877, 16.774], [6.922, 0.611, 10.907], [0.483, 4.085, 11.593], [2.925, -0.091, 13.982], [7.755, 9.486, 5.607], [6.931, 1.698, 5.383], [4.589, 4.812, 11.379], [4.466, 10.362, 12.234], [6.109, 5.636, 8.015], [7.339, 0.576, 7.743], [0.023, 2.823, 10.702], [2.779, 5.827, 8.62], [5.842, 5.8, 6.428], [6.678, 1.872, 8.51], [9.803, 2.257, 8.187], [6.895, 0.259, 6.184], [5.009, 9.14, 9.629], [1.708, 9.39, 14.099], [10.6, 9.564, 13.976], [10.271, 7.116, 8.4], [10.006, 3.238, 6.869], [2.468, 4.292, 15.649], [4.7, 4.108, 12.792], [5.298, 10.439, 6.186], [5.979, 5.245, 10.666], [8.889, 4.898, 13.565], [10.113, 4.796, 7.315], [2.876, 5.554, 7.02], [8.895, 7.682, 9.058], [6.98, 1.999, 10.071], [9.62, 4.742, 12.161], [8.41, 0.355, 11.384], [10.705, 0.108, 16.782], [1.345, 6.48, 16.908], [8.03, 8.326, 7.853], [3.64, 3.941, 10.319], [1.516, 6.285, 6.435], [6.402, 9.931, 9.926], [9.777, 10.113, 10.941], [4.183, 9.732, 8.352], [9.797, 5.246, 14.819], [0.881, 2.665, 6.22], [4.234, 6.1, 6.297], [9.378, 8.72, 10.222], [3.16, 0.857, 12.596], [4.132, 9.436, 10.971], [2.682, 5.278, 10.121], [3.01, 3.944, 6.827], [10.464, 6.344, 6.976], [6.355, 4.455, 5.612], [4.367, 0.51, 7.39], [9.831, 8.157, 14.232], [0.221, 0.448, 9.898], [6.343, 6.272, 9.479], [2.219, 2.569, 7.138], [7.271, 3.165, 6.027], [0.376, 1.999, 9.384], [5.395, 7.598, 9.487], [9.401, 7.14, 5.97], [5.075, 1.674, 8.292], [5.928, 7.226, 18.666], [9.78, 10.042, 24.007], [4.587, 7.195, 20.837], [0.988, 7.173, 20.731], [6.28, 8.578, 22.614], [9.695, 5.986, 20.207], [2.78, 0.801, 22.427], [2.781, 3.326, 22.615], [8.031, 0.835, 24.383], [1.203, 8.5, 18.666], [7.8, 6.146, 13.41], [1.436, 9.517, 16.885], [8.029, 7.46, 22.903], [4.528, 6.086, 24.374], [7.896, 7.15, 16.099], [4.51, 3.181, 19.018], [2.781, 10.043, 24.008], [4.531, 8.894, 24.434], [9.778, 0.796, 22.424], [6.384, 0.584, 20.338], [7.954, 1.953, 20.753], [10.028, 7.427, 18.633], [1.007, 9.91, 20.146], [8.014, 7.204, 20.743], [8.088, 3.395, 18.973], [4.53, 0.836, 24.378], [2.78, 8.576, 22.616], [4.524, 9.911, 20.803], [6.281, 6.052, 22.422], [2.708, 5.847, 20.352], [4.53, 2.211, 22.908], [9.78, 3.321, 22.618], [6.28, 4.795, 24.004], [8.027, 3.646, 24.433], [4.529, 7.462, 22.905], [0.96, 3.132, 19.149], [8.029, 8.894, 24.43], [4.517, 8.532, 19.318], [4.654, 1.946, 20.643], [1.032, 3.643, 24.433], [8.055, 3.504, 13.927], [6.281, 10.044, 24.007], [9.782, 8.573, 22.615], [1.028, 6.084, 24.383], [9.728, 0.567, 20.254], [2.7, 1.967, 19.0], [9.784, 6.045, 22.422], [2.785, 0.517, 20.41], [2.774, 6.05, 22.424], [4.531, 3.645, 24.433], [1.077, 4.614, 20.508], [3.024, 0.911, 17.112], [1.03, 7.456, 22.908], [6.161, 4.341, 18.7], [6.396, 5.87, 20.242], [2.85, 7.351, 18.931], [1.031, 8.892, 24.435], [8.03, 6.087, 24.375], [6.023, 9.833, 18.744], [2.78, 4.794, 24.006], [8.029, 2.208, 22.909], [4.414, 4.733, 20.393], [2.686, 4.487, 18.443], [1.031, 2.208, 22.907], [6.28, 3.328, 22.613], [0.997, 1.888, 20.796], [4.316, 2.383, 17.175], [8.116, 9.915, 20.252], [6.283, 0.802, 22.426], [9.78, 4.793, 24.007], [1.028, 0.833, 24.379], [8.084, 4.589, 20.581], [9.691, 2.091, 18.954], [6.314, 5.787, 16.943], [4.159, 6.195, 16.663], [8.025, 6.009, 18.496], [7.173, 3.223, 15.406], [7.42, 9.839, 16.709], [6.248, 0.408, 17.068], [9.701, 5.829, 16.833], [3.139, 3.139, 13.833], [3.135, 9.951, 18.658], [5.836, 0.699, 12.113], [4.302, 9.583, 13.676], [2.684, 5.426, 16.84], [7.975, 8.439, 18.519], [9.996, 4.499, 18.595], [0.983, 1.514, 17.121], [5.847, 4.205, 15.395], [1.473, 3.641, 12.758], [6.711, 1.62, 15.742], [9.795, 10.075, 18.051], [2.866, 1.088, 15.075], [4.772, 10.285, 16.552], [8.154, 7.584, 14.369], [6.581, 1.756, 18.561]]}, "run_times": ["melt and quench of 2 cells with the learned potential PET-MAD, 64 runs (168 atoms): 2,280 to 5,525 s each on 4 vCPUs (AMD EPYC, Intel Xeon).", "r²SCAN relaxation, 128 runs (168 atoms): 89 to 735 s each on 16 vCPUs (AMD EPYC, Intel Xeon).", "HSE06 single point, 4 runs (168 atoms): 454 to 712 s each on 16 vCPUs (AMD EPYC)."]}